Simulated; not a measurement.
{"formula": "Hf2ZrCu6", "space_group": "P6/mmm", "property": "vacancy", "of": {"defect": "Cu vacancy", "charge": 0}, "method": {"name": "r²SCAN supercell, relaxed in a fixed cell", "program": "dft", "known_error": "In 25 pure metals the vacancy's energy was 0.3 eV from the measured one on average and up to 1.1 eV off; no alloy or metallic compound was checked, and of magnetic compounds only two oxides, whose O vacancies were 0.3 and 0.9 eV too high."}, "notes": ["It is in a supercell of 54 atoms that repeats every 9.3 Å.", "In the compound the chemical potential of Cu is at most its element's, and wherever it is lower, the vacancy costs less by as much.", "The values leave out spin–orbit coupling."], "values": {"formation_energy_with_its_atom_put_in_its_element_eV": 1.54, "the_same_with_no_atom_moved_eV": 1.61, "element_as": "fcc Cu (space group Fm-3m)", "change_of_net_moment_muB": 0.0}, "structure": {"cell": {"a": 7.355, "c": 2.861}, "sites": [["Hf", "2c", "1/3", "2/3", 0], ["Zr", "1a", 0, 0, 0], ["Cu", "6k", 0.3347, 0, 0.5]], "relaxed_in": "r²SCAN", "starting_structure": "a calculated one from the Alexandria database"}, "ground_state": {"method": "r²SCAN", "program": "dft", "energy_above_hull_meV_per_atom": 39, "magnetic_order": "none"}, "notes_on_the_results": {"notes": ["Relaxing moves the nearest atoms: 5 Cu by between 0.10 Å inwards and 0.16 Å outwards; 4 Hf by 0.03 Å inwards; 2 Zr by 0.06 Å inwards.", "A learned potential (PET-OMat) gave DFT its first guess, and found no other low minimum by pushing the atoms around this vacancy."]}, "run_times": {"this_property": ["The learned potential PET-OMat, relaxations of a supercell with a vacancy (53 atoms, 1 defect position): 20 s on 16 vCPUs (Intel Xeon).", "r²SCAN relaxation in a fixed cell, 2 runs (3×3×3 k-mesh, 4 steps): 91 s (53 atoms) and 1.7 min (54 atoms) on 16 vCPUs (Intel Xeon).", "r²SCAN single point, 5 runs: from 34 s (53 atoms, 3×3×3 k-mesh) to 4.2 min (53 atoms, 196 k-points) on 16 vCPUs, summing to 11 min.", "r²SCAN single point (9 atoms, 162 k-points): 16 s on 4 vCPUs (Intel Xeon).", "Together these used 4.0 vCPU-hours.", "Its runs, timed or not, include those on the perfect crystal, but not any shared ones behind its element's energy."]}}